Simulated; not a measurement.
{"formula": "WTeSe", "space_group": "P-6m2", "property": "relaxed structure and formation energy", "method": {"name": "r²SCAN+rVV10", "program": "our DFT code", "known_error": "On layered crystals in our tests, it missed measured formation enthalpies by 0.08 eV per atom and volumes by 1.9% on average. Its competing phases and elements may have used any of our builds. Put on one zero, their energies agreed within 0.13 meV per atom in nine of ten, but about one magnetic run in fifty ended in another state."}, "notes": ["A learned potential took the relaxation's first steps, and DFT finished it. No distortion of lower symmetry was looked for, except any that an order of spins or orbitals brings, so the crystal may be unstable against one.", "The values with spin–orbit coupling rest on a further run, with no atom moved. All the others leave it out. In our tests on six compounds, our DFT code and VASP differed by 0.01 eV per atom on average in the coupling's effect on the formation energy.", "The hull is built from a list of measured and predicted phases of these elements, in the same method. Most of those were relaxed by a learned potential and then loosely by DFT, which in a few left the potential's cell as it was.", "In our tests the cohesive energies of 22 transition metals missed by 0.4 eV per atom on average, and a compound carries its elements' errors in proportion.", "A label such as W1 counts that element's sites, in the structure's order.", "The formation energy is relative to bcc W, trigonal Te and trigonal Se.", "Its two gaps alone don't show whether spin–orbit coupling has inverted the bands.", "Without spin–orbit coupling, a narrow gap in r²SCAN+rVV10 of a compound of Sb, Te, Hg or Tl can be too wide as well as too narrow.", "With spin–orbit coupling a gap in r²SCAN+rVV10 is usually too narrow, unless the bands are inverted, so it needn't be nearer the real one than the gap without."], "caution": "Some of these results are doubtful; see the notes after them.", "values": {"formation_energy_eV_per_atom": -0.315, "energy_above_hull_meV_per_atom": 49, "cohesive_energy_eV_per_atom": 4.85, "band_gap_eV": 0.63, "gap_is_direct": true, "least_direct_gap_eV": 0.63, "density_g_per_cm3": 9.38, "volume_Å3_per_atom": 23.03, "magnetic_order": "none", "formation_energy_with_spin_orbit_eV_per_atom": -0.288, "band_gap_with_spin_orbit_eV": 0.37, "least_direct_gap_with_spin_orbit_eV": 0.37, "dimensions_of_bonding": 2, "is_polar": false, "nearest_neighbours_Å": {"W–Se": 2.56, "W–Te": 2.7}, "neighbours": {"W1": "6 Se at 2.56 Å and 6 W at 3.41 Å [WSe₆ trigonal prism]", "W2": "6 Te at 2.70 Å and 6 W at 3.41 Å [WTe₆ trigonal prism]", "Te": "3 W at 2.70 Å", "Se": "3 W at 2.56 Å"}, "lowest_mixture_of_other_formulas": [{"formula": "WSe2", "space_group": "P6_3/mmc", "share_of_atoms": 0.5, "formation_energy_eV_per_atom": -0.614, "structure_is_from": "the Materials Project"}, {"formula": "WTe2", "space_group": "Pmn2_1", "share_of_atoms": 0.5, "formation_energy_eV_per_atom": -0.115, "structure_is_from": "the Materials Project"}], "energy_above_that_mixture_meV_per_atom": 49}, "structure": {"cell": {"a": 3.412, "c": 13.705}, "sites": [["W", "1a", 0, 0, 0], ["W", "1d", "1/3", "2/3", 0.5], ["Te", "2g", 0, 0, 0.365], ["Se", "2h", "1/3", "2/3", 0.1188]], "relaxed_in": "r²SCAN+rVV10", "before_relaxation": {"source": "a calculated one from the Alexandria database", "space_group": "P-6m2", "cell": {"a": 3.435, "c": 14.615}, "sites": [["W", "1a", 0, 0, 0], ["W", "1d", "1/3", "2/3", 0.5], ["Te", "2g", 0, 0, 0.3722], ["Se", "2h", "1/3", "2/3", 0.1124]]}}, "notes_on_the_results": {"notes": ["With a gap as narrow as this crystal's, r²SCAN+rVV10 can put the wrong valley lowest, as it does in Ge.", "Through its 6 Se, W1 shares edges with 6 W. Through its 6 Te, W2 shares edges with 6 W.", "The strongest bonds, judged by their lengths, form layers, and the shortest contact between those is Te–Se at 3.91 Å.", "Another structure of this formula, one from Alexandria in space group C2/m, lies 34 meV per atom below the crystal. That structure has a formation energy of −0.349 eV per atom and 23.9 Å³ per atom, and is listed with 6 atoms in its primitive cell. On its own mesh of k-points, that structure's gap is zero in r²SCAN+rVV10.", "No moments survive from a start with parallel spins.", "The band gap is direct, at K."]}, "run_times": {"relaxation_and_ground_state": ["The learned potential PET-MAD, first guess at the structure, which DFT may not use (6 atoms): 12 s on 4 vCPUs (AMD EPYC).", "Our DFT code, r²SCAN+rVV10 single point, 2 runs (6 atoms): 7 s (128 k-points) and 11 s (98 k-points, spin-polarised) on 4 vCPUs (AMD EPYC).", "Our DFT code, r²SCAN+rVV10 relaxation, 3 runs (6 atoms): from 8 s (98 k-points, 2 steps) to 19 s (98 k-points, 7 steps) on 4 vCPUs (AMD EPYC), summing to 44 s.", "Our DFT code, r²SCAN+rVV10 single point with band energies, 2 runs (6 atoms, 243 k-points): 9 s (bands at 18 k-points) and 18 s (bands at 98 k-points) on 4 vCPUs (AMD EPYC).", "Our DFT code, r²SCAN+rVV10+SOC single point with band energies (6 atoms, 128 k-points, bands at 8 k-points): 17 s on 4 vCPUs (AMD EPYC).", "Our DFT code, r²SCAN+rVV10+SOC single point with band energies (6 atoms, 128 k-points, with a search for the band edges over many further k-points): 10 s on 16 vCPUs (AMD EPYC).", "Together these used 11 vCPU-minutes."]}}